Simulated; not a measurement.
{"formula": "TiNi3", "space_group": "P6_3/mmc", "property": "vacancy", "of": {"defect": "Ti vacancy", "charge": 0}, "method": {"name": "r²SCAN supercell, relaxed in a fixed cell", "program": "dft", "known_error": "In 25 pure metals the vacancy's energy was 0.3 eV from the measured one on average and up to 1.1 eV off; no alloy or metallic compound was checked, and of magnetic compounds only two oxides, whose O vacancies were 0.3 and 0.9 eV too high."}, "notes": ["An element's sites are numbered in the order in which the structure lists them."], "structure": {"cell": {"a": 5.053, "c": 8.237}, "sites": [["Ti", "2a", 0, 0, 0], ["Ti", "2c", "1/3", "2/3", 0.25], ["Ni", "6g", 0.5, 0, 0], ["Ni", "6h", 0.8278, 0.6556, 0.25]], "relaxed_in": "r²SCAN", "starting_structure": "a measured one from the Crystallography Open Database"}, "values": {"formation_energy_with_its_atom_put_in_its_element_eV": null, "element_as": null, "change_of_net_moment_muB": null}, "ground_state": {"method": "r²SCAN", "program": "dft", "energy_above_hull_meV_per_atom": 0, "magnetic_order": "none"}, "notes_on_the_results": {"notes": ["Its energy isn't settled. The electrons or holes that it frees crowd the bands of so small a supercell, which can make its energy far too high. In a supercell of 64 atoms that repeats every 9.7 Å, the calculation gave 3.72 eV for the vacancy on Ti2, against ω-Ti (space group P6/mmm, lower in r²SCAN than its usual form). The cell's net moment changed by 1.01 μB. A lone vacancy's energy in this crystal may be very different, so nothing here counts as a value. A learned potential (PET-OMat) gave DFT its first guess."]}, "run_times": {"this_property": ["The learned potential PET-OMat, relaxations of a supercell with a vacancy (63 atoms, 2 defect positions): 29 s on 16 vCPUs (AMD EPYC).", "r²SCAN relaxation in a fixed cell, 5 runs (3×3×3 k-mesh): from 70 s (64 atoms, 5 steps) to 2.6 min (63 atoms, 4 steps) on 16 vCPUs, summing to 9.0 min.", "r²SCAN single point, 7 runs: from 31 s (16 atoms, 864 k-points) to 3.2 min (63 atoms, 3×3×3 k-mesh, spin-polarised) on 16 vCPUs, summing to 13 min.", "r²SCAN single point (16 atoms, 108 k-points): 12 s on 4 vCPUs (AMD EPYC).", "r²SCAN single point (63 atoms, 6×6×6 k-mesh, spin-polarised): 7.8 min on 32 vCPUs (AMD EPYC).", "Together these used 10 vCPU-hours.", "Its runs, timed or not, include those on the perfect crystal, but not any shared ones behind its element's energy."]}}